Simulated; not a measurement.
{"material": "amorphous Zr₉₄Sc₆ oxide", "nominal_atomic_percent": {"O": 66.33, "Sc": 2.02, "Zr": 31.65}, "how_its_cells_were_made": "The learned potential PET-MAD-S 1.6 cooled 6 melts of about 101 atoms (starting temperature 3600 to 4100 K) at 79 to 270 K/ps, with its pressure corrected to DFT's, to 45% of their starting temperature, and then to 300 K in a few ps. VASP, in r²SCAN+rVV10 without spin, then relaxed each glass's atoms and volume at 0 K. Springs kept the hot anions from pairing. So fast a quench leaves more disorder than a real glass has, and the composition may really crystallise or unmix.", "cell": "Number 1 of 6. One cell's values scatter about the glass's.", "atoms_in_the_cell": {"O": 67, "Sc": 2, "Zr": 32}, "structure": {"method": "A learned potential's quench, last relaxed in r²SCAN+rVV10 by our DFT code.", "cubic_cell_side_angstrom": 10.776, "positions_angstrom": {"O": [[8.09, 7.28, 9.11], [9.39, 2.05, 2.85], [8.81, 9.78, 3.18], [4.53, 3.5, 6.05], [3.57, 7.41, 2.75], [1.1, 7.03, 3.81], [3.06, 9.14, 0.51], [10.16, 5.71, 10.17], [2.88, 3.4, 0.07], [7.44, 6.08, 7.14], [4.27, 1.06, 3.05], [4.27, 1.12, 0.21], [1.7, 3.75, 5.64], [8.66, 0.52, 6.12], [0.63, 8.0, 9.56], [10.74, 8.58, 1.39], [2.59, 8.54, 7.37], [7.29, 3.73, 7.97], [5.84, 6.19, 10.31], [7.16, 0.98, 3.37], [5.66, 10.77, 6.05], [9.01, 7.15, 3.38], [1.25, 5.76, 1.22], [4.83, 2.97, 8.84], [0.21, 0.66, 7.42], [8.42, 6.76, 0.97], [10.28, 2.63, 5.63], [8.25, 8.84, 6.0], [10.66, 3.62, 1.07], [3.56, 8.92, 4.94], [6.28, 5.86, 4.78], [2.62, 3.6, 2.84], [1.37, 6.0, 6.68], [2.75, 2.47, 7.63], [5.8, 9.07, 0.94], [7.86, 4.27, 10.46], [9.92, 4.27, 7.64], [2.4, 4.85, 8.83], [4.87, 5.48, 7.83], [0.14, 4.59, 3.5], [6.82, 2.44, 5.78], [7.07, 1.07, 0.37], [8.81, 1.96, 8.9], [5.46, 7.83, 6.46], [0.84, 2.48, 9.52], [0.39, 9.09, 5.44], [3.18, 0.62, 5.99], [1.38, 1.29, 4.24], [8.35, 4.26, 5.3], [5.9, 3.52, 2.8], [5.21, 8.88, 8.92], [6.57, 8.62, 4.01], [8.31, 9.42, 0.62], [6.32, 0.92, 8.59], [6.04, 6.78, 2.28], [9.85, 6.6, 5.85], [8.25, 4.49, 2.42], [5.53, 3.54, 0.34], [3.93, 0.21, 8.52], [9.54, 9.74, 8.9], [4.06, 5.38, 1.3], [3.4, 6.1, 5.09], [1.85, 1.35, 1.59], [1.56, 9.74, 3.05], [1.59, 10.7, 9.8], [3.44, 6.93, 9.95], [10.26, 0.48, 0.68]], "Sc": [[9.82, 9.79, 6.87], [4.35, 9.47, 6.9]], "Zr": [[0.97, 4.37, 10.25], [3.0, 4.68, 6.87], [2.42, 5.64, 2.8], [7.26, 10.43, 4.94], [0.65, 2.61, 2.75], [3.0, 0.02, 4.05], [9.92, 5.46, 1.77], [4.19, 4.83, 9.92], [4.13, 2.64, 1.81], [1.37, 1.79, 6.2], [4.81, 1.68, 7.09], [4.43, 7.52, 0.9], [1.34, 10.22, 1.09], [1.86, 7.62, 5.67], [10.62, 4.76, 5.67], [6.6, 5.03, 1.3], [8.49, 0.49, 1.74], [10.6, 8.58, 3.45], [4.92, 7.35, 4.34], [9.52, 8.13, 10.3], [5.51, 10.55, 10.15], [8.7, 2.46, 6.87], [2.41, 8.57, 9.36], [6.8, 2.59, 9.71], [6.3, 4.48, 6.28], [8.05, 6.99, 5.29], [8.63, 5.24, 8.83], [10.35, 0.81, 9.41], [2.8, 1.68, 9.58], [7.65, 2.97, 3.71], [7.52, 8.23, 2.09], [6.06, 7.15, 8.34]]}}, "density": {"method": "The volume that VASP's r²SCAN+rVV10 gave after the learned potential's quench.", "known_error": "It was 4% from the measured density (root mean square) in 45 oxide glasses and dense films.", "g_per_cm3": 5.42}, "thermal_conductivity": {"method": "Calculated by the harmonic theory of Allen and Feldman, in r²SCAN+rVV10 without spin, by our plane-wave PAW DFT code. That relaxed the cell's atoms again at its volume, to 0.003 eV/Å, and found its force constants by perturbation theory, at 500 eV and Γ. They were interpolated to 4×4×4 wavevectors, with the long-ranged forces of the Born charges. A mode's diffusivity sums its couplings to the others by the heat flux, and we gave that sum's delta function a Gaussian's standard deviation of 1.2 meV, which is four spacings of the lower half of the modes. The modes have Bose–Einstein statistics, and the structure is frozen at every temperature. Anharmonicity, the long free paths of sound waves, any electrons' heat and a film's interfaces are left out.", "known_error": "It usually reads low, and it failed its check on films. For about 55 bulk oxide glasses at room temperature, it gave a median 0.8 of the measured value, and 0.65 to 1.1 for eight in ten. About a quarter of those were measured as diffusivities, which we multiplied by our own heat capacities. For 19 oxide and nitride films the median was 0.8 too, but that range was 0.5 to 1.6, and it predicted the changes between one laboratory's films no better than assuming none. In–Zn and In–Ga–Zn oxides read 0.45 to 0.75, and no oxide of Hf or Zr could be checked. Other temperatures are nearly unchecked, and the cold values can be much lower still, as Si₃N₄'s was at 100 K.", "at_300_k_w_per_m_k": 1.04, "along_x_y_and_z_at_300_k_w_per_m_k": [1.08, 1.07, 0.966], "by_temperature_w_per_m_k": {"100 K": 0.492, "150 K": 0.707, "200 K": 0.86, "250 K": 0.966, "300 K": 1.04, "400 K": 1.13, "500 K": 1.18, "600 K": 1.21}}, "dielectric_response": {"method": "Perturbation theory in r²SCAN+rVV10 by our DFT code, on a shifted 2×2×2 mesh, with the ions' part from the harmonic modes at Γ. One soft mode can dominate that part in a cell.", "known_error": "These weren't themselves checked against measurements. In 356 oxide cells both constants were a median 2% above those of a method in VASP, whose static constant erred by about 25% against measured oxides. That one was 1.6 to 1.8 times too high for five of nine films with much La or Zr, and only 0.4 to 0.6 of the four highest measured constants, those of Nb₂O₅, SrTa₂O₆, LaLuO₃ and a bismuth borate.", "electronic_dielectric_constant": 4.72, "static_dielectric_constant": 23.5, "mean_born_charges_e": {"O": -2.58, "Sc": 3.86, "Zr": 5.15}}, "notes_on_the_results": {"remarks": ["1 of the 6 melts showed Bragg peaks at first, and ended amorphous only when cooled again, faster."]}, "run_times": ["r²SCAN+rVV10 relaxation, perturbation theory with a field and Allen–Feldman sums in our DFT code (101 atoms): 586 s on 16 vCPUs (AMD EPYC)."]}